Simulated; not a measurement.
{"formula": "Na3Y3PtO8", "space_group": "R-3m", "property": "orbital make-up of the electronic states", "method": {"name": "r²SCAN, with Löwdin's projections of the states", "program": "our DFT code", "known_error": "In our tests on 61 crystals, our DFT code and VASP agreed within 0.05 eV on a centre and 1 point on a share nine times in ten, but another choice of orbitals often changes a share by 10 to 60% of itself, and typically moves a centre by 0.1 eV, or by 0.3 for an early metal's d and 0.7 for a metal's p."}, "notes": ["Our DFT code projects the states on free atoms' orbitals, made orthogonal by Löwdin's method, and our own script averages over energy, so counts and shares are approximate.", "A shell's centre is the mean energy of the middle 80% of its filled states, over all its element's atoms, and its marks are the means around their 10% and 90% points. Its count includes its share of the bonds, so a formally empty shell has one too.", "What a shell has below the lowest energy that is counted, as in the 2s bands of N, O and F, is left out, so its count can be short.", "Energies are from the valence-band top, and states are counted down to −12 eV. A shell may have gaps between its marks, so its centre is a mean and needn't be a level. Weight in a distant band can pull a mark far out, and the centre too.", "The shares of the highest filled and the lowest empty state are means over any states that are degenerate with them. Those within 0.3 eV can differ, since a flatter band nearby can outweigh that state.", "The rest of the states lies in shells that aren't named, such as most elements' outer s, or in no orbital, as between the atoms. Most metals' empty p shells aren't projected on, so their neighbours' counts and shares take in part of that weight.", "The d shell of Y is wide enough to take in part of the neighbours' states, so its weight in the filled states can be too high.", "These states are calculated without spin–orbit coupling, which would split Pt 5d.", "The remaining notes are on the crystal's structure and ground state.", "In our tests on compounds of Rh, Ir, Pd, Pt or Au with oxygen or a halogen, the gap in r²SCAN was typically 30 to 50% narrower than HSE06's, which may itself be too wide.", "With spin–orbit coupling a gap in r²SCAN is usually too narrow, so it needn't be nearer the real one than the gap without."], "values": {"filled_shells": {"Y 4d": {"electrons_per_atom": 1.2, "centre_eV": -3.03, "lower_mark_eV": -4.8, "upper_mark_eV": -1.8}, "Pt 5d": {"electrons_per_atom": 7.7, "centre_eV": -3.27, "lower_mark_eV": -5.1, "upper_mark_eV": -0.2}, "O 2p": {"electrons_per_atom": 5.0, "centre_eV": -2.49, "lower_mark_eV": -4.6, "upper_mark_eV": -1.0}}, "shares_within_0.3_eV_of_the_valence_band_top_percent": {"O 2p": 54, "Pt 5d": 41, "Y 4d": 2, "the rest": 3}, "shares_within_0.3_eV_of_the_conduction_band_bottom_percent": {"Pt 5d": 42, "O 2p": 33, "Y 4d": 11, "the rest": 14}, "shares_of_the_highest_filled_state_percent": {"O 2p": 58, "Pt 5d": 39, "Y 4d": 1, "the rest": 2}, "shares_of_the_lowest_empty_state_percent": {"Pt 5d": 42, "O 2p": 29, "Y 4d": 12, "the rest": 17}}, "structure": {"cell": {"a": 6.661, "c": 16.358}, "sites": [["Na", "9d", 0.5, 0, 0.5], ["Y", "9e", 0.5, 0, 0], ["Pt", "3a", 0, 0, 0], ["O", "6c", 0, 0, 0.2633], ["O", "18h", 0.1526, 0.8474, 0.0678]], "relaxed_in": "r²SCAN", "starting_structure": "a calculated one from the Alexandria database"}, "ground_state": {"method": "r²SCAN", "program": "our DFT code", "energy_above_hull_meV_per_atom": 71, "magnetic_order": "none"}, "run_times": {"this_property": ["Our DFT code, r²SCAN single point with density of states (15 atoms, 5×5×5 k-mesh, 10×10×10 k-mesh for the density of states): 14 s on 16 vCPUs (Intel Xeon)."]}}